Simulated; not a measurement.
{"formula": "Rb3MnIn3Br8", "space_group": "R-3m", "property": "magnetocrystalline anisotropy and orbital moments", "method": {"name": "r²SCAN with spin–orbit coupling, in the projected form, by second variation", "program": "dft", "known_error": "On insulators with first-row d³ or high-spin d⁵ ions in our tests, it missed the measured anisotropy by up to 0.35 meV per magnetic atom. On eight of those in the DFT code, second variation missed by up to 0.13 meV, which was half of that crystal's measured value, and gave the wrong sign for one with a tiny anisotropy. r²SCAN has no unique form for spins that can tilt. On 60 random magnets with small cells, in the DFT code but with older PAW data and coarser k-meshes, the spin–orbit part in its multicollinear form, which we trust less, differed from the projected form's by a median of 21%, and had the other sign for 6. In the projected form, second variation came within 10% of self-consistent runs for 56 of the 58 of those that had both."}, "notes": ["These values belong to the calculated collinear order, which may well not be the real one, and another order would have others.", "The anisotropy is for 0 K, and includes the dipolar energy. We haven't tested the orbital moments against measurements.", "The remaining notes are on the crystal's structure and ground state.", "In our tests on five chlorides and bromides, the gap in r²SCAN with a U was up to 1.5 eV too narrow.", "r²SCAN+U+rVV10 can choose the wrong magnetic order, or give one to a crystal that really has none."], "caution": "Some of these results are doubtful; see the notes after them.", "values": {"anisotropy_constant_MJ_per_m3": -0.0018, "anisotropy_energy_meV_per_magnetic_atom": -0.0065, "easy_plane_at_right_angles_to": "c", "direction_is_clear_of_the_known_error": false, "spin_magnetisation_T": 0.1, "orbital_moments_μB": {"spins along c": {"Mn": 0.013}, "spins along a": {"Mn": 0.012}}}, "structure": {"cell": {"a": 9.289, "c": 23.287}, "sites": [["Rb", "9d", 0.5, 0, 0.5], ["Mn", "3a", 0, 0, 0], ["In", "9e", 0.5, 0, 0], ["Br", "6c", 0, 0, 0.2529], ["Br", "18h", 0.1398, 0.8602, 0.0671]], "relaxed_in": "r²SCAN+U+rVV10 (U = 1.7 eV on Mn)", "starting_structure": "a calculated one from the Alexandria database"}, "ground_state": {"method": "r²SCAN+U+rVV10", "program": "dft", "energy_above_hull_meV_per_atom": 76, "magnetic_order": "ferromagnetic", "kind_of_order_is_decided_in_this_method": false}, "notes_on_the_results": {"notes": ["Spin–orbit coupling is added to the collinear state by second variation. In r²SCAN the spin moments within atomic spheres are Mn 4.55 μB. This calculation leaves out the U, so its moments and gap differ from the ground state's. Without spin–orbit coupling, and on a rough k-mesh, the gap is about 3.2 eV.", "The spins come out lying in the plane at right angles to c. Along c they cost 0.0065 meV per magnetic atom more, so K = −0.0018 MJ/m³. K is less than semilocal functionals usually miss by in an insulator, so which direction is easier isn't settled.", "In meV per magnetic atom, the energy along a less that along c is made of −0.0060 from spin–orbit coupling in second variation and −0.0005 from the dipolar fields between the atoms (without a sample's shape). Half the change in each element's spin–orbit energy is Rb −0.0003, Mn −0.0013, In +0.0013, Br −0.0048. That splits what two elements cause together equally between them, and would add up to the first part if second order were exact.", "Orbital moments are means over a site's atoms, projected on orthogonalised (Löwdin) atomic orbitals, in second variation, and positive where parallel to the atom's spin.", "The anisotropy field 2|K|/M would be 0.045 T, but no field, magnetic hardness or energy product is given as a value, since K's sign isn't settled.", "The dipolar part is summed over the spin density of the run without spin–orbit coupling. It leaves out each atom's field on itself, taking an atom to be all the points that lie nearest to it.", "In its projected form, r²SCAN sees the spin density only along the direction that is being tested, so a tilt of the spins away from that direction has no exchange field.", "The finest k-mesh has 128 points, with a smearing of 0.05 eV. The directions are compared by their free energies at that smearing. The PAW data and the cutoff, of 528 eV, are the defaults of the DFT code.", "The remaining notes are on the crystal's structure and ground state.", "The magnetic order is undecided, since the lowest states are too close to rank with confidence. The spins lie 9.3 Å or more apart and hardly couple, so they would be paramagnetic at all but the lowest temperatures."]}, "run_times": {"this_property": ["r²SCAN single point (15 atoms, 16 k-points, spin-polarised): 11 s on 4 vCPUs (Intel Xeon).", "NumPy and SciPy, dipolar sum over the spin density: 16 s on 4 vCPUs (Intel Xeon).", "r²SCAN single point with force-theorem magnetic anisotropy, continued from the converged state, 2 runs (15 atoms, 16 k-points, spin-polarised): 36 s and 70 s (128-point k-mesh for the non-self-consistent bands) on 4 vCPUs (Intel Xeon).", "Together these used 8.9 vCPU-minutes."]}}